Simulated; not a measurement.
{"formula": "K2Rh2USe6", "space_group": "C2/m", "property": "band gap", "method": {"name": "HSE06, without phonons or spin–orbit coupling", "program": "dft", "known_error": "We have no test on such magnets, and in our tests on four magnetic dioxides of actinides HSE06 missed the measured gap by 0.3 eV on average."}, "notes": ["Whether the gap is direct is judged in the zone of the magnetic cell, which is twice as large as the crystal's primitive cell and folds its bands.", "HSE06 with spin–orbit coupling isn't set up here for magnets.", "Spin–orbit coupling, which is left out, splits a partly filled f shell, and may change this gap markedly.", "The remaining notes are on the crystal's structure and ground state.", "A partly filled 5f shell has several states in r²SCAN, and a calculation can end in one that is up to 0.1 eV per atom above the lowest, with another gap and another ranking of the magnetic orders.", "The ground state's moments on uranium are the spins alone, without the orbital moments that spin–orbit coupling brings. The real moments on uranium, and their order, may be quite different, or they may vanish.", "r²SCAN puts the filled 5f levels of uranium too high and the empty ones too low, so the real gap may be much wider than r²SCAN's.", "The ground state's band edges weren't searched for again with spin–orbit coupling, so its gap with that may be too wide. The ground state's two gaps alone don't show whether spin–orbit coupling has inverted the bands.", "r²SCAN+rVV10 can choose the wrong magnetic order, or give one to a crystal that really has none."], "structure": {"cell": {"a": 6.34, "b": 11.391, "c": 8.094, "beta": 104.08}, "sites": [["K", "4g", 0, 0.1551, 0], ["Rh", "4h", 0, 0.3347, 0.5], ["U", "2c", 0, 0, 0.5], ["Se", "4i", 0.3141, 0, 0.3077], ["Se", "8j", 0.2387, 0.1846, 0.6884]], "relaxed_in": "r²SCAN+rVV10", "starting_structure": "a calculated one from the Alexandria database"}, "values": {"band_gap_eV": 1.64, "gap_type": "indirect", "least_direct_gap_eV": 1.7, "band_gap_with_spin_orbit_eV": null}, "ground_state": {"method": "r²SCAN+rVV10", "program": "dft", "energy_above_hull_meV_per_atom": 42, "band_gap_eV": 0.42, "band_gap_with_spin_orbit_eV": 0.31, "magnetic_order": "antiferromagnetic"}, "run_times": {"this_property": ["HSE06 single point with band energies, 2 runs (22 atoms, 18 k-points, bands at 9 k-points, spin-polarised): 37 to 41 min each on 32 vCPUs (Intel Xeon).", "PBEsol+U single point, with its SCF unconverged (22 atoms, 8 k-points, spin-polarised): 9.2 min on 4 vCPUs (Intel Xeon).", "PBEsol+U single point (22 atoms, 8 k-points, spin-polarised): 5.5 min on 16 vCPUs (Intel Xeon).", "PBEsol+U single point (22 atoms, 8 k-points, spin-polarised): 1.7 min on 4 vCPUs (Intel Xeon).", "PBEsol+U search for the lowest filling of the orbitals (22 atoms, 8 k-points, spin-polarised, light settings): 3.6 min on 16 vCPUs (Intel Xeon).", "Together these used 45 vCPU-hours."]}}